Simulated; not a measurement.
{"formula": "MnRhTiS4", "space_group": "Cm", "property": "electric field gradients and quadrupole couplings", "method": {"name": "r²SCAN", "program": "dft", "known_error": "In our tests on 74 crystals, none a known magnet or with a U, 83 quadrupole couplings lay typically 10% from the measured ones, but small ones can be far off, and in four salts with nearly degenerate d orbitals Fe's Mössbauer splittings were mostly 1.6 to 3 times too large."}, "notes": ["The gradients are for atoms at rest. Vzz is the tensor's principal value of largest size. A coupling is the size of eQVzz/h, for the isotope's tabulated quadrupole moment Q (Stone, IAEA, INDC(NDS)-0833, 2021). A site's number counts its element's sites in the structure's order.", "The gradients are those of the magnetic state, whose order, uneven filling of the orbitals or slight distortion can give a site a gradient or an asymmetry that the structure's symmetry forbids. Where it makes a site's atoms differ, the largest is given. An NQR line leaves out the hyperfine field of that order, which would split it.", "The remaining notes are on the crystal's structure and ground state.", "Without a U, r²SCAN can turn an insulating sulfide or selenide with moments into a metal, as r²SCAN did GaV₄S₈ in our tests, though most such metals had no gap in HSE06 either.", "r²SCAN can give a metal moments that are too large, or that the real one lacks, and can choose the wrong order."], "caution": "Some of these results are doubtful; see the notes after them.", "structure": {"cell": {"a": 12.959, "b": 3.466, "c": 5.922, "beta": 115}, "sites": [["Mn", "2a", 0, 0, 0], ["Rh", "2a", 0.2566, 0, 0.2907], ["Ti", "2a", 0.7417, 0, 0.6902], ["S", "2a", 0.1157, 0, 0.4576], ["S", "2a", 0.3565, 0, 0.0141], ["S", "2a", 0.6401, 0, 0.9884], ["S", "2a", 0.8785, 0, 0.5364]], "relaxed_in": "r²SCAN", "starting_structure": "a calculated one from the Open Quantum Materials Database"}, "values": {"sites": {"Mn": {"Vzz_1e21_V_per_m2": -1.87, "asymmetry": 0.17, "Vzz_axis": "at 50° to its shortest bond (to S)", "isotope": "55Mn", "quadrupole_coupling_size_MHz": 14.9, "highest_NQR_line_MHz": 4.44}, "Rh": {"Vzz_1e21_V_per_m2": 0.93, "asymmetry": 0.8}, "Ti": {"Vzz_1e21_V_per_m2": -2.56, "asymmetry": 0.02, "isotope": "49Ti", "quadrupole_coupling_size_MHz": 15.3, "highest_NQR_line_MHz": 3.28}, "S1": {"Vzz_1e21_V_per_m2": 8.47, "asymmetry": 0.28, "isotope": "33S", "quadrupole_coupling_size_MHz": 14.2, "highest_NQR_line_MHz": 7.2}, "S2": {"Vzz_1e21_V_per_m2": 4.92, "asymmetry": 0.58, "isotope": "33S", "quadrupole_coupling_size_MHz": 8.26, "highest_NQR_line_MHz": 4.35}, "S3": {"Vzz_1e21_V_per_m2": -4.99, "asymmetry": 0.14, "isotope": "33S", "quadrupole_coupling_size_MHz": 8.37, "highest_NQR_line_MHz": 4.2}, "S4": {"Vzz_1e21_V_per_m2": -9.65, "asymmetry": 0.15, "isotope": "33S", "quadrupole_coupling_size_MHz": 16.2, "highest_NQR_line_MHz": 8.13}}}, "ground_state": {"method": "r²SCAN", "program": "dft", "energy_above_hull_meV_per_atom": 57, "magnetic_order": "ferrimagnetic"}, "notes_on_the_results": {"notes": ["By Löwdin's projections, Mn's d orbitals hold 5.42 electrons, and dxy + dx²−y² − (dxz + dyz)/2 − dz² is −0.06, with z along the axis of Vzz. These counts move charge from anions to cations, so they compare only between sites with like neighbours, and to about 0.03 electron. A positive imbalance makes Vzz more positive, but uneven p orbitals, which aren't counted, often outweigh it.", "At Rh, Ti, S1, S2, S3 and S4, a coarser mesh of k-points may change the gradient by up to a quarter, or by 0.04 × 10²¹ V/m² where it is small."]}, "run_times": {"this_property": ["r²SCAN single point with electric field gradients, 2 runs (7 atoms, spin-polarised): 1.7 min (1,536 k-points) and 3.5 min (3,456 k-points) on 16 vCPUs (AMD EPYC).", "r²SCAN single point (7 atoms, 784 k-points, spin-polarised): 68 s on 16 vCPUs (AMD EPYC).", "Together these used 1.7 vCPU-hours."]}}